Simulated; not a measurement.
{"formula": "LiBH4", "space_group": "P6_3mc", "property": "orbital make-up of the electronic states", "method": {"name": "r²SCAN, with Löwdin's projections of the states", "program": "our DFT code", "known_error": "In our tests on 61 crystals, our DFT code and VASP agreed within 0.05 eV on a centre and 1 point on a share nine times in ten, but another choice of orbitals often changes a share by 10 to 60% of itself, and typically moves a centre by 0.1 eV, or by 0.3 for an early metal's d and 0.7 for a metal's p."}, "notes": ["Our DFT code projects the states on free atoms' orbitals, made orthogonal by Löwdin's method, and our own script averages over energy, so counts and shares are approximate.", "A shell's centre is the mean energy of the middle 80% of its filled states, over all its element's atoms, and its marks are the means around their 10% and 90% points. Its count includes its share of the bonds, so a formally empty shell has one too.", "Energies are from the valence-band top, and states are counted down to −12 eV, or −17 for B 2p. A shell may have gaps between its marks, so its centre is a mean and needn't be a level. Weight in a distant band can pull a mark far out, and the centre too.", "The shares of the highest filled and the lowest empty state are means over any states that are degenerate with them. Those within 0.3 eV can differ, since a flatter band nearby can outweigh that state.", "The remaining notes are on the crystal's structure and ground state.", "A real form can lie above another if it is made at high pressure or temperature. DFT can also misrank two forms, as r²SCAN puts rutile above anatase, and hcp Co above bcc.", "The gap in r²SCAN is typically 20 to 30% too narrow, by our tests."], "caution": "Some of these results are doubtful; see the notes after them.", "structure": {"cell": {"a": 4.186, "c": 7.231}, "sites": [["Li", "2b", "1/3", "2/3", 0], ["B", "2b", "1/3", "2/3", 0.4281], ["H", "2b", "1/3", "2/3", 0.2606], ["H", "6c", 0.1757, 0.8243, 0.4852]], "relaxed_in": "r²SCAN", "starting_structure": "a calculated one from the Materials Project"}, "values": {"filled_shells": {"B 2p": {"electrons_per_atom": 2.9, "centre_eV": -0.84, "lower_mark_eV": -2.0, "upper_mark_eV": -0.2}, "H 1s": {"electrons_per_atom": 1.0, "centre_eV": -2.16, "lower_mark_eV": -6.4, "upper_mark_eV": -0.2}}, "shares_within_0.3_eV_of_the_valence_band_top_percent": {"B 2p": 50, "H 1s": 49, "the rest": 1}, "shares_within_0.3_eV_of_the_conduction_band_bottom_percent": {"H 1s": 26, "B 2p": 23, "the rest": 51}, "shares_of_the_highest_filled_state_percent": {"B 2p": 50, "H 1s": 49}, "shares_of_the_lowest_empty_state_percent": {"H 1s": 26, "B 2p": 23, "the rest": 51}}, "ground_state": {"method": "r²SCAN", "program": "our DFT code", "energy_above_hull_meV_per_atom": 35, "magnetic_order": "none"}, "notes_on_the_results": {"notes": ["The rest of the states lies in shells that aren't named, such as most elements' outer s, or in no orbital, as between the atoms. At the conduction-band bottom it is so large that the named shells are a poor description. Most metals' empty p shells aren't projected on, so their neighbours' counts and shares take in part of that weight.", "The remaining notes are on the crystal's structure and ground state.", "The crystal lies 35 meV per atom above another structure of this formula, one from the Materials Project in space group Pnma."]}, "run_times": {"this_property": ["Our DFT code, r²SCAN single point with density of states (12 atoms, 196 k-points, 1,800-point k-mesh for the density of states): 6 s on 16 vCPUs (AMD EPYC)."]}}